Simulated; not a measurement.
{"material": "amorphous Si₆₅H₃₅ at 1.953 g/cm³", "nominal_atomic_percent": {"H": 35.0, "Si": 65.0}, "how_its_cells_were_made": "Learned potentials (NEPs) cooled 6 melts of about 132 atoms (starting temperature 2100 to 2300 K) at 4.5 to 20 K/ps, at the stated density. Of several coolings of each, the amorphous one of lowest energy was annealed by the learned potential PET-MAD. The amorphous ones were 6 from NEP89. VASP, in r²SCAN+rVV10 without spin, then relaxed each glass's atoms at 0 K. Springs hindered gas molecules from forming while it was hot. The density is an input. So fast a quench leaves far more dangling bonds than a real film has, and the composition may really crystallise or unmix.", "caution": "Some of these results are doubtful; see the notes after them.", "cell": "Number 5 of 6. One cell's values scatter about the glass's.", "atoms_in_the_cell": {"H": 46, "Si": 85}, "structure": {"method": "A learned potential's quench, last relaxed in r²SCAN+rVV10 by our DFT code.", "cubic_cell_side_angstrom": 12.743, "positions_angstrom": {"H": [[2.07, 1.47, 10.03], [2.4, 7.43, 5.96], [8.97, 12.41, 7.62], [6.64, 8.1, 9.37], [6.26, 10.13, 0.62], [10.95, 12.26, 0.37], [6.9, 2.05, 7.81], [2.52, 6.56, 0.76], [2.95, 2.99, 2.1], [8.54, 12.15, 0.57], [6.31, 1.6, 12.26], [10.26, 10.99, 1.83], [6.08, 1.6, 2.87], [2.66, 3.72, 4.34], [1.58, 4.5, 12.61], [7.26, 5.49, 1.2], [7.32, 11.37, 11.56], [11.62, 9.43, 10.56], [3.77, 6.88, 11.6], [3.29, 10.1, 4.65], [5.71, 2.95, 10.36], [3.6, 1.83, 11.95], [4.81, 3.18, 3.48], [5.86, 5.91, 9.95], [4.39, 8.03, 9.52], [8.24, 10.46, 9.54], [5.4, 12.39, 10.16], [8.02, 10.63, 7.07], [12.04, 2.51, 10.35], [7.98, 1.55, 1.85], [9.75, 0.3, 9.42], [4.44, 1.36, 4.39], [6.05, 12.72, 1.13], [1.31, 5.81, 4.65], [4.97, 4.88, 8.29], [9.67, 2.4, 9.47], [1.3, 5.14, 6.39], [3.65, 4.47, 12.64], [3.41, 2.33, 8.34], [0.63, 4.01, 10.54], [1.96, 10.73, 11.6], [8.23, 9.94, 1.47], [5.79, 11.87, 7.58], [8.63, 4.12, 10.01], [3.37, 4.12, 9.78], [5.46, 9.97, 9.89]], "Si": [[9.46, 5.35, 12.63], [9.31, 8.8, 11.83], [11.32, 4.92, 6.01], [7.75, 5.97, 7.51], [6.33, 2.99, 11.72], [5.6, 9.83, 1.92], [11.63, 6.22, 12.51], [0.72, 1.52, 7.16], [7.35, 7.73, 6.02], [5.15, 8.26, 6.67], [2.87, 0.72, 12.64], [1.74, 9.23, 2.22], [8.81, 11.28, 1.74], [9.85, 0.62, 6.9], [4.62, 10.15, 5.33], [9.82, 8.17, 3.07], [12.05, 2.48, 11.84], [7.84, 7.03, 3.8], [8.57, 10.83, 10.95], [7.98, 6.94, 11.77], [5.44, 0.33, 2.46], [1.41, 0.46, 9.15], [4.5, 11.93, 6.82], [0.6, 9.44, 4.25], [1.86, 0.62, 4.03], [9.74, 10.15, 4.46], [0.68, 6.09, 3.33], [10.14, 12.57, 10.77], [12.29, 6.73, 10.31], [2.06, 2.83, 3.3], [5.77, 4.84, 7.02], [11.99, 12.46, 6.55], [6.0, 11.19, 3.73], [9.36, 4.36, 2.07], [8.2, 11.8, 3.9], [9.18, 4.32, 6.76], [5.99, 7.63, 2.48], [12.4, 11.93, 10.28], [2.93, 11.46, 8.52], [6.26, 2.63, 6.58], [10.82, 8.27, 0.86], [0.46, 4.82, 9.32], [10.73, 1.68, 3.45], [10.66, 8.91, 7.71], [11.83, 7.65, 4.07], [4.38, 6.23, 5.7], [2.73, 4.91, 6.76], [8.59, 3.57, 11.4], [1.49, 9.62, 8.12], [12.66, 9.73, 0.83], [9.35, 2.06, 1.6], [11.03, 4.0, 3.76], [12.2, 3.44, 7.66], [11.86, 11.21, 4.56], [5.07, 4.43, 0.33], [0.64, 0.61, 12.17], [1.25, 8.33, 6.21], [3.43, 10.61, 1.58], [2.74, 5.27, 9.05], [10.66, 8.31, 9.97], [7.5, 4.69, 3.4], [8.79, 9.5, 6.49], [3.16, 0.13, 2.17], [2.42, 7.01, 2.17], [0.22, 4.0, 2.55], [8.99, 1.06, 4.8], [10.07, 2.63, 8.07], [2.87, 2.53, 6.95], [3.37, 11.24, 12.11], [9.89, 1.76, 12.11], [7.09, 6.71, 9.64], [5.3, 4.3, 2.66], [4.59, 11.14, 10.15], [4.32, 6.29, 3.37], [0.16, 4.33, 0.29], [1.32, 8.26, 10.04], [6.28, 6.41, 0.52], [12.48, 0.19, 3.13], [3.36, 7.22, 10.2], [11.86, 7.25, 6.38], [12.18, 10.74, 8.09], [4.48, 1.31, 5.87], [7.96, 3.15, 5.12], [0.45, 9.97, 11.32], [12.29, 12.04, 0.99]]}}, "density": {"method": "It's an input.", "g_per_cm3": 1.95}, "pressure": {"method": "The static pressure at that density, in r²SCAN+rVV10 by our DFT code.", "known_error": "It was within 1.5 GPa of VASP's in 19 films. It depends on the quench, and isn't a prediction of a deposited film's stress.", "gpa": 2.3}, "thermal_conductivity": {"method": "Calculated by the harmonic theory of Allen and Feldman, in r²SCAN+rVV10 without spin, by our plane-wave PAW DFT code. That relaxed the cell's atoms again at its volume, to 0.003 eV/Å, and found its force constants by perturbation theory, at 500 eV and the k-point (¼, ¼, ¼). They were interpolated to 4×4×4 wavevectors. The long-ranged forces of the Born charges are left out in this cell, where the filled and empty levels at that k-point, which may be a defect's, lie within 0.5 eV, and the levels there are smeared by 0.05 eV. A mode's diffusivity sums its couplings to the others by the heat flux, and we gave that sum's delta function a Gaussian's standard deviation of 1.1 meV, which is four spacings of the lower half of the modes. The modes have Bose–Einstein statistics, and the structure is frozen at every temperature. Anharmonicity, the long free paths of sound waves, any electrons' heat and a film's interfaces are left out.", "known_error": "It failed its check, and can read far too low. For 17 films of silicon nitride, silicon and carbon at room temperature, it gave a median 0.7 of the measured value, and 0.4 to 1.0 for eight in ten. It told them apart no better than one constant does. Hydrogenated silicon came out at a third of the measured value, and a bulk diamond-like carbon at under a tenth. Three carbon films read 0.8 to 1.5 at room temperature, and 0.4 to 0.9 at 100 K.", "at_300_k_w_per_m_k": 0.509, "along_x_y_and_z_at_300_k_w_per_m_k": [0.426, 0.582, 0.519], "by_temperature_w_per_m_k": {"100 K": 0.323, "150 K": 0.406, "200 K": 0.456, "250 K": 0.488, "300 K": 0.509, "400 K": 0.533, "500 K": 0.546, "600 K": 0.553}}, "notes_on_the_results": {"caution": ["Some or all of this glass's cells have partly unmixed, into domains about as wide as a cell. So the values can depend on the cell's size, and needn't be a uniform glass's."]}, "run_times": ["r²SCAN+rVV10 relaxation, perturbation theory and Allen–Feldman sums in our DFT code (131 atoms): 1,871 s on 16 vCPUs (AMD EPYC)."]}